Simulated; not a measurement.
{"material": "monolayer arsenene on Cr(110)", "family": "contacts to monolayer semiconductors", "design": {"channel": "arsenene", "contact": "Cr", "face": null}, "system": "monolayer arsenene on Cr(110)", "channel": "arsenene", "contact": "Cr", "contact_structure": "bcc", "contact_face": "(110)", "method": "One unstrained sheet on a slab of the contact, relaxed in r²SCAN+rVV10 by our DFT code, with 0.1 eV of Gaussian smearing, from a structure that the learned potential PET-MAD had chosen and relaxed. The free sheet's HSE06 band edges, with spin–orbit shifts from r²SCAN in VASP, are placed by the electrostatic potential at the sheet's innermost atoms. The values are the cells' weighted mean.", "check_against_measurements": {"summary": "Against published spectra of 18 monolayers on clean conductors (such as those of Bruix et al.), hole barriers were 0.20 eV off (root mean square, and 0.64 at worst), and the change from one channel to another 0.13 eV off, while three monolayer transistors' electron barriers (Xing et al. and Liu et al.) were 0.16 to 0.63 eV under the calculated ones. The change from one contact to another is much less sure: in those spectra it was 0.23 eV off, no better than predicting no change (0.20), and in devices, mostly of thicker flakes that were calculated as one sheet, it was 0.34 eV off against 0.42, a gain that rests on one laboratory's series, with only 5 of 14 large calculated changes measured at half their size or more. One more measured contact gave no result, as its relaxation didn't settle. A later comparison, with one spectrum each of MoSSe, WSSe, PtTe₂, phosphorene, arsenene and PbI₂ (such as that of Sakano et al.), was worse: their hole barriers were 0.38 eV off (0.73 for phosphorene), and a change of channel 0.41 eV, against 0.73 for predicting none. Beyond those, only the dichalcogenides of Mo and W, PtSe₂, InSe and GaSe were compared. The other properties, the metallic compounds and most of the other contacts weren't.", "properties": {"electron barrier": {"bar": "missed, with an error of 0.23 eV in a change of contact in spectra, against 0.20 for predicting no change, though it met the bar in devices and, over all the spectra, for a change of channel", "least_change_taken_as_resolved": "0.45 eV"}, "hole barrier": {"bar": "missed, with an error of 0.23 eV in a change of contact in spectra, against 0.20 for predicting no change, though it met the bar in devices and, over all the spectra, for a change of channel", "least_change_taken_as_resolved": "0.45 eV"}}, "failed": {"a barrier's change between two contacts, against spectra": "an error in a change of 0.23 eV, against a bar of 0.40 and 0.20 for predicting no change, though it beat that against devices"}}, "limits": "This is an ideal, clean and static contact to an undoped sheet, unlike a metal that is evaporated straight onto one. The free sheet's edges are moved rigidly, which leaves out the contact's screening of the gap and the mixing of their states. Barriers read from transistors can be far lower. Only pure Fe, Co and Ni have spin, and no charge density wave is looked for, though a contact's free top layer can relax into one. The sheet can shift one thin slab's work function by up to about 0.3 eV.", "caution": "Some of these results are doubtful; see the notes after them.", "definitions": "The electron barrier is the sheet's conduction edge less the Fermi level, and the hole barrier the Fermi level less its valence edge. The spacing is between the two facing planes of atoms. The work of separation parts the two without letting either relax.", "free_sheet": {"structure": "buckled honeycomb", "lattice_A": [3.559, 3.559], "ionisation_energy_eV": 5.683, "electron_affinity_eV": 3.578}, "values": {"electron_barrier_eV": 0.865, "hole_barrier_eV": 1.24, "work_function_of_slab_underside_eV": 5.097, "vacuum_level_change_on_adding_sheet_eV": -0.541, "rigid_work_of_separation_J_per_m2": 2.071, "spacing_between_outer_planes_A": 2.243}, "cells": [{"contact_thickness": "5 planes", "contact_strains": [0.014, -0.0398], "area_A2": 43.89, "weight": 0.5, "values": {"electron_barrier_eV": 0.869, "hole_barrier_eV": 1.235, "work_function_of_slab_underside_eV": 5.089, "vacuum_level_change_on_adding_sheet_eV": -0.531, "rigid_work_of_separation_J_per_m2": 2.084, "spacing_between_outer_planes_A": 2.24}, "largest_force_eV_per_A": 0.037, "structure_from_learned_potential": {"cell_A": [[0.0, 6.165, 0.0], [-7.119, 0.0, 0.0], [0.0, 0.0, 25.746]], "symbols": ["As", "As", "As", "As", "As", "As", "As", "As", "Cr", "Cr", "Cr", "Cr", "Cr", "Cr", "Cr", "Cr", "Cr", "Cr", "Cr", "Cr", "Cr", "Cr", "Cr", "Cr", "Cr", "Cr", "Cr", "Cr", "Cr", "Cr", "Cr", "Cr", "Cr", "Cr", "Cr", "Cr", "Cr", "Cr", "Cr", "Cr", "Cr", "Cr", "Cr", "Cr", "Cr", "Cr", "Cr", "Cr"], "positions_A": [[-6.937, 4.147, 17.094], [-5.16, 5.102, 18.552], [-8.571, 7.234, 17.28], [-6.734, 8.243, 18.594], [-3.314, 4.135, 17.221], [-1.624, 5.228, 18.678], [-4.936, 7.227, 17.26], [-3.209, 8.252, 18.746], [-0.008, -0.007, 14.95], [-0.886, 3.85, 14.948], [-1.768, 1.525, 14.97], [-2.692, 5.391, 14.98], [-3.541, 3.09, 14.976], [-4.452, 0.783, 14.96], [-5.348, 4.63, 14.988], [-6.221, 2.322, 14.989], [-5.784, 0.385, 12.995], [-6.674, 4.238, 12.995], [-0.445, 1.927, 12.995], [-1.335, 5.78, 12.995], [-2.225, 3.468, 12.995], [-3.114, 1.156, 12.995], [-4.004, 5.009, 12.995], [-4.894, 2.697, 12.995], [-4.449, 0.771, 10.96], [-5.339, 4.624, 10.96], [-6.229, 2.312, 10.96], [0.0, 0.0, 10.96], [-0.89, 3.853, 10.96], [-1.78, 1.541, 10.96], [-2.67, 5.394, 10.96], [-3.559, 3.082, 10.96], [-3.114, 1.156, 8.941], [-4.004, 5.009, 8.941], [-4.894, 2.697, 8.941], [-5.784, 0.385, 8.941], [-6.674, 4.238, 8.941], [-0.445, 1.927, 8.941], [-1.335, 5.78, 8.941], [-2.225, 3.468, 8.941], [-1.78, 1.541, 7.0], [-2.67, 5.394, 7.0], [-3.559, 3.082, 7.0], [-4.449, 0.771, 7.0], [-5.339, 4.624, 7.0], [-6.229, 2.312, 7.0], [0.0, 0.0, 7.0], [-0.89, 3.853, 7.0]]}, "structure_after_dft": {"cell_A": [[0.0, 6.165, 0.0], [-7.119, 0.0, 0.0], [0.0, 0.0, 25.746]], "symbols": ["As", "As", "As", "As", "As", "As", "As", "As", "Cr", "Cr", "Cr", "Cr", "Cr", "Cr", "Cr", "Cr", "Cr", "Cr", "Cr", "Cr", "Cr", "Cr", "Cr", "Cr", "Cr", "Cr", "Cr", "Cr", "Cr", "Cr", "Cr", "Cr", "Cr", "Cr", "Cr", "Cr", "Cr", "Cr", "Cr", "Cr", "Cr", "Cr", "Cr", "Cr", "Cr", "Cr", "Cr", "Cr"], "positions_A": [[-6.976, 4.06, 17.055], [-5.219, 5.058, 18.538], [-8.63, 7.198, 17.282], [-6.766, 8.2, 18.592], [-3.406, 4.046, 17.215], [-1.686, 5.15, 18.604], [-4.984, 7.155, 17.257], [-3.269, 8.165, 18.75], [0.002, -0.019, 14.931], [-0.882, 3.862, 14.926], [-1.77, 1.529, 14.961], [-2.677, 5.41, 14.962], [-3.527, 3.109, 14.989], [-4.472, 0.782, 14.942], [-5.342, 4.608, 14.996], [-6.223, 2.313, 14.988], [-5.784, 0.385, 12.99], [-6.674, 4.238, 12.99], [-0.445, 1.927, 12.99], [-1.335, 5.78, 12.99], [-2.225, 3.468, 12.99], [-3.114, 1.156, 12.99], [-4.004, 5.009, 12.99], [-4.894, 2.697, 12.99], [-4.449, 0.771, 10.974], [-5.339, 4.624, 10.974], [-6.229, 2.312, 10.974], [0.0, 0.0, 10.974], [-0.89, 3.853, 10.974], [-1.78, 1.541, 10.974], [-2.67, 5.394, 10.974], [-3.559, 3.082, 10.974], [-3.114, 1.156, 8.949], [-4.004, 5.009, 8.949], [-4.894, 2.697, 8.949], [-5.784, 0.385, 8.949], [-6.674, 4.238, 8.949], [-0.445, 1.927, 8.949], [-1.335, 5.78, 8.949], [-2.225, 3.468, 8.949], [-1.78, 1.541, 7.004], [-2.67, 5.394, 7.004], [-3.559, 3.082, 7.004], [-4.449, 0.771, 7.004], [-5.339, 4.624, 7.004], [-6.229, 2.312, 7.004], [0.0, 0.0, 7.004], [-0.89, 3.853, 7.004]]}}, {"contact_thickness": "6 planes", "contact_strains": [0.014, -0.0398], "area_A2": 43.89, "weight": 0.5, "values": {"electron_barrier_eV": 0.861, "hole_barrier_eV": 1.244, "work_function_of_slab_underside_eV": 5.106, "vacuum_level_change_on_adding_sheet_eV": -0.552, "rigid_work_of_separation_J_per_m2": 2.059, "spacing_between_outer_planes_A": 2.245}, "largest_force_eV_per_A": 0.033, "structure_from_learned_potential": {"cell_A": [[0.0, 6.165, 0.0], [-7.119, 0.0, 0.0], [0.0, 0.0, 27.758]], "symbols": ["As", "As", "As", "As", "As", "As", "As", "As", "Cr", "Cr", "Cr", "Cr", "Cr", "Cr", "Cr", "Cr", "Cr", "Cr", "Cr", "Cr", "Cr", "Cr", "Cr", "Cr", "Cr", "Cr", "Cr", "Cr", "Cr", "Cr", "Cr", "Cr", "Cr", "Cr", "Cr", "Cr", "Cr", "Cr", "Cr", "Cr", "Cr", "Cr", "Cr", "Cr", "Cr", "Cr", "Cr", "Cr", "Cr", "Cr", "Cr", "Cr", "Cr", "Cr", "Cr", "Cr"], "positions_A": [[-6.94, 4.157, 19.113], [-5.161, 5.115, 20.569], [-8.577, 7.246, 19.3], [-6.742, 8.254, 20.616], [-3.314, 4.154, 19.236], [-1.62, 5.24, 20.7], [-4.944, 7.242, 19.278], [-3.216, 8.275, 20.758], [-0.008, -0.007, 16.969], [-0.887, 3.85, 16.967], [-1.768, 1.524, 16.989], [-2.693, 5.39, 16.998], [-3.542, 3.088, 16.994], [-4.452, 0.783, 16.978], [-5.349, 4.63, 17.006], [-6.222, 2.322, 17.008], [-5.784, 0.385, 15.015], [-6.674, 4.238, 15.015], [-0.445, 1.927, 15.015], [-1.335, 5.78, 15.015], [-2.225, 3.468, 15.015], [-3.114, 1.156, 15.015], [-4.004, 5.009, 15.015], [-4.894, 2.697, 15.015], [-4.449, 0.771, 12.982], [-5.339, 4.624, 12.982], [-6.229, 2.312, 12.982], [0.0, 0.0, 12.982], [-0.89, 3.853, 12.982], [-1.78, 1.541, 12.982], [-2.67, 5.394, 12.982], [-3.559, 3.082, 12.982], [-3.114, 1.156, 10.961], [-4.004, 5.009, 10.961], [-4.894, 2.697, 10.961], [-5.784, 0.385, 10.961], [-6.674, 4.238, 10.961], [-0.445, 1.927, 10.961], [-1.335, 5.78, 10.961], [-2.225, 3.468, 10.961], [-1.78, 1.541, 8.94], [-2.67, 5.394, 8.94], [-3.559, 3.082, 8.94], [-4.449, 0.771, 8.94], [-5.339, 4.624, 8.94], [-6.229, 2.312, 8.94], [0.0, 0.0, 8.94], [-0.89, 3.853, 8.94], [-0.445, 1.927, 7.0], [-1.335, 5.78, 7.0], [-2.225, 3.468, 7.0], [-3.114, 1.156, 7.0], [-4.004, 5.009, 7.0], [-4.894, 2.697, 7.0], [-5.784, 0.385, 7.0], [-6.674, 4.238, 7.0]]}, "structure_after_dft": {"cell_A": [[0.0, 6.165, 0.0], [-7.119, 0.0, 0.0], [0.0, 0.0, 27.758]], "symbols": ["As", "As", "As", "As", "As", "As", "As", "As", "Cr", "Cr", "Cr", "Cr", "Cr", "Cr", "Cr", "Cr", "Cr", "Cr", "Cr", "Cr", "Cr", "Cr", "Cr", "Cr", "Cr", "Cr", "Cr", "Cr", "Cr", "Cr", "Cr", "Cr", "Cr", "Cr", "Cr", "Cr", "Cr", "Cr", "Cr", "Cr", "Cr", "Cr", "Cr", "Cr", "Cr", "Cr", "Cr", "Cr", "Cr", "Cr", "Cr", "Cr", "Cr", "Cr", "Cr", "Cr"], "positions_A": [[-6.982, 4.073, 19.082], [-5.219, 5.07, 20.563], [-8.644, 7.209, 19.308], [-6.777, 8.21, 20.613], [-3.406, 4.058, 19.239], [-1.686, 5.158, 20.632], [-4.994, 7.166, 19.28], [-3.282, 8.18, 20.773], [-0.002, -0.018, 16.95], [-0.885, 3.862, 16.95], [-1.773, 1.531, 16.983], [-2.68, 5.406, 16.984], [-3.529, 3.109, 17.011], [-4.473, 0.781, 16.965], [-5.345, 4.61, 17.011], [-6.226, 2.311, 17.006], [-5.784, 0.385, 15.007], [-6.674, 4.238, 15.007], [-0.445, 1.927, 15.007], [-1.335, 5.78, 15.007], [-2.225, 3.468, 15.007], [-3.114, 1.156, 15.007], [-4.004, 5.009, 15.007], [-4.894, 2.697, 15.007], [-4.449, 0.771, 12.988], [-5.339, 4.624, 12.988], [-6.229, 2.312, 12.988], [0.0, 0.0, 12.988], [-0.89, 3.853, 12.988], [-1.78, 1.541, 12.988], [-2.67, 5.394, 12.988], [-3.559, 3.082, 12.988], [-3.114, 1.156, 10.972], [-4.004, 5.009, 10.972], [-4.894, 2.697, 10.972], [-5.784, 0.385, 10.972], [-6.674, 4.238, 10.972], [-0.445, 1.927, 10.972], [-1.335, 5.78, 10.972], [-2.225, 3.468, 10.972], [-1.78, 1.541, 8.945], [-2.67, 5.394, 8.945], [-3.559, 3.082, 8.945], [-4.449, 0.771, 8.945], [-5.339, 4.624, 8.945], [-6.229, 2.312, 8.945], [0.0, 0.0, 8.945], [-0.89, 3.853, 8.945], [-0.445, 1.927, 7.0], [-1.335, 5.78, 7.0], [-2.225, 3.468, 7.0], [-3.114, 1.156, 7.0], [-4.004, 5.009, 7.0], [-4.894, 2.697, 7.0], [-5.784, 0.385, 7.0], [-6.674, 4.238, 7.0]]}}], "notes_on_the_results": {"notes": ["the sheet is bound by over 2 J/m², so mixed states probably fill its gap, and the barriers only say where the free sheet's edges would lie"]}, "run_times": ["starting structure from the learned potential PET-MAD, 2 runs (48 to 56 atoms): 42 to 43 s each on 16 vCPUs (AMD EPYC).", "r²SCAN+rVV10 relaxation in our DFT code, 2 runs (48 to 56 atoms): 144 to 196 s each on 16 vCPUs (AMD EPYC).", "r²SCAN+rVV10 single point in our DFT code, 2 runs (48 to 56 atoms): 125 to 154 s each on 16 vCPUs (AMD EPYC).", "r²SCAN+rVV10 single points on the whole and its two parts in our DFT code, 2 runs (48 to 56 atoms): 99 to 158 s each on 16 vCPUs (AMD EPYC)."]}